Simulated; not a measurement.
{"formula": "Sr2MgSi2O7", "space_group": "P-42_1m", "property": "an insulator's band gap by Slater's half-occupation idea, a semilocal stand-in for GW", "method": {"name": "the DFT-1/2 method, starting from the crystal as relaxed in r²SCAN", "program": "VASP 6.6.1; Quantum ESPRESSO 7.5 for the free atoms' tabulated potentials", "run_in": "PBEsol-1/2", "in_general": "Ferreira, Marques and Teles's method (2008) adds to PBEsol the change in an atom's potential on losing half an electron, cut off to give the widest gap. It is self-consistent, without spin–orbit coupling. Against Tran and Blaha's measured gaps (2017), ours average 0.3 eV too wide for 32 semiconductors (at worst 1.0), and too narrow for five wide-gap oxides (0.5), seven wide-gap halides (1.0), and copper(I) oxide and halides (0.9). Quantum ESPRESSO's atomic code gives that change in the potential, and VASP the levels. Our own scripts trim the change, add it to the PAW data, choose the shells and radii, and find the band edges.", "caveats": ["Its base functional and its rule for d shells were kept here partly because the alternatives overshot measured gaps further, and this crystal may have been among those compared."]}, "structure": {"cell": {"a": 8.013, "c": 5.163}, "sites": [["Sr", "4e", 0.1653, 0.6653, 0.492], ["Mg", "2a", 0, 0, 0], ["Si", "4e", 0.3613, 0.8613, 0.0561], ["O", "2c", 0, 0.5, 0.8369], ["O", "4e", 0.3601, 0.8601, 0.7454], ["O", "8f", 0.0794, 0.1899, 0.8019]], "relaxed_in": "r²SCAN", "starting_structure": "a measured one from the Crystallography Open Database"}, "values": {"band_gap_in_PBEsol-1/2_in_eV": 7.4, "excess_of_the_least_direct_gap_over_the_band_gap_in_PBEsol-1/2_in_eV": 0.27}, "notes_on_the_results": {"notes": ["Band gap in PBEsol-1/2, by VASP, on the structure that r²SCAN gave: 7.40 eV, indirect, from a point near k = (0.12, 0.12, 0.5) to Γ. The least direct gap is 7.67 eV, at Γ. Here k is in the reciprocal axes of the conventional cell.", "In plain PBEsol, the valence top's projection on the atoms' orbitals is 98% O p. Half an electron was taken from O 2p.", "The radius was scanned on a coarser k-mesh, where plain PBEsol gives a gap of 4.53 eV. With O 2p's potential cut off at 1.24, 1.45 and 1.70 Å, the gap is 6.95, 7.37 and 7.25 eV, so 1.51 Å was taken, at the peak of a curve through those.", "With the correction, the projection is 98% O p at the valence top, and 56% Sr s and 26% O s at the conduction bottom. Only 57% of the bottom projects on the atoms' orbitals, so much of it lies outside their spheres, which those shares don't show.", "Band gap in r²SCAN itself, by our DFT code in the ground state: 5.26 eV, indirect, from Z to Γ."]}, "run_times": {"this_calculation": ["VASP, PBEsol-1/2 ground state and band-edge search, with the coarser runs that choose the correction (24 atoms, 24 k-points): 5.4 min on 16 vCPUs (AMD EPYC)."]}}